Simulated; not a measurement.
{"formula": "Gd3NiGa5", "space_group": "P-62m", "property": "relaxed structure and formation energy", "method": {"name": "r²SCAN", "program": "dft", "known_error": "On alloys and other crystals with few anions or none in our tests, it missed measured formation enthalpies by 0.05 eV per atom and volumes by 1.5% on average. Its competing phases and elements may have used any of our builds. Put on one zero, their energies agreed within 0.13 meV per atom in nine of ten, but about one magnetic run in fifty ended in another state."}, "notes": ["A learned potential took the relaxation's first steps, and DFT finished it. No distortion of lower symmetry was looked for, except any that an order of spins or orbitals brings, so the crystal may be unstable against one.", "The hull is built from a list of measured and predicted phases of these elements, in the same method. Most of those were relaxed by a learned potential and then loosely by DFT, which in a few left the potential's cell as it was.", "In our tests the cohesive energies of 22 transition metals missed by 0.4 eV per atom on average, and a compound carries its elements' errors in proportion.", "The states at the Fermi level are averaged over about 0.1 eV.", "A label such as Ga1 counts that element's sites, in the structure's order.", "The formation energy is relative to ferromagnetic hcp Gd, ferromagnetic fcc Ni and α-Ga.", "Our list of phases has no other structure of this formula, so none was compared.", "r²SCAN can choose the wrong magnetic order in a metal."], "caution": "Some of these results are doubtful; see the notes after them.", "structure": {"cell": {"a": 6.921, "c": 4.242}, "sites": [["Gd", "3f", 0.4024, 0, 0], ["Ni", "1a", 0, 0, 0], ["Ga", "2d", "1/3", "2/3", 0.5], ["Ga", "3g", 0.767, 0, 0.5]], "relaxed_in": "r²SCAN", "before_relaxation": {"source": "a guess, made by putting other elements into another crystal's structure, and relaxing or resizing it with learned potentials", "space_group": "P-62m", "cell": {"a": 6.912, "c": 4.255}, "sites": [["Gd", "3f", 0.4042, 0, 0], ["Ni", "1a", 0, 0, 0], ["Ga", "2d", "1/3", "2/3", 0.5], ["Ga", "3g", 0.7662, 0, 0.5]]}}, "values": {"formation_energy_eV_per_atom": -0.68, "energy_above_hull_meV_per_atom": 27, "cohesive_energy_eV_per_atom": 4.11, "band_gap_eV": 0.0, "states_at_fermi_level_per_eV_per_atom": 0.25, "unenhanced_sommerfeld_coefficient_mJ_per_K2_per_mol_of_atoms": 0.59, "density_g_per_cm3": 8.29, "volume_Å3_per_atom": 19.56, "magnetic_order": "ferrimagnetic", "kind_of_order_is_decided_in_this_method": false, "net_moment_μB_per_formula_unit": 7.13, "dimensions_of_bonding": 3, "is_polar": false, "nearest_neighbours_Å": {"Ni–Ga": 2.66, "Ga–Ga": 2.72, "Gd–Ni": 2.79}, "neighbours": {"Gd": "1 Ni at 2.79 Å, 10 Ga (4 at 2.99, 4 at 3.22 and 2 at 3.30 Å) and 4 Gd at 3.65 Å", "Ni": "6 Ga at 2.66 Å and 3 Gd at 2.79 Å", "Ga1": "3 Ga at 2.72 Å and 6 Gd at 2.99 Å", "Ga2": "2 Ni at 2.66 Å, 4 Ga (2 at 2.72 and 2 at 2.79 Å) and 6 Gd (4 at 3.22 and 2 at 3.30 Å)"}, "lowest_mixture_of_other_formulas": [{"formula": "Gd2Ga3", "space_group": "Cmcm", "share_of_atoms": 0.556, "formation_energy_eV_per_atom": -0.733, "structure_is_by_analogy": true}, {"formula": "GdNiGa2", "space_group": "Cmmm", "share_of_atoms": 0.444, "formation_energy_eV_per_atom": -0.674, "structure_is_by_analogy": true}], "energy_above_that_mixture_meV_per_atom": 27}, "notes_on_the_results": {"notes": ["The relaxed crystal is itself among the listed phases, one built by analogy with a form of Tm₃NiGa₅.", "The magnetic order is undecided, since the lowest states are too close to rank with confidence.", "In its magnetic order, a distortion strains the crystal by up to 0.2%, which is averaged out in the structure that is given.", "Its electrons could fill whole bands, but these overlap the next by at least 1.01 eV."]}, "run_times": {"relaxation_and_ground_state": ["The learned potential PET-OMat, first guess at the structure, which DFT may not use (9 atoms): 6 s on 4 vCPUs (Intel Xeon).", "r²SCAN single point, 9 runs (spin-polarised): from 28 s (9 atoms, 96 k-points) to 73 s (9 atoms, 588 k-points) on 4 vCPUs (Intel Xeon), summing to 6.5 min.", "r²SCAN single point, 9 runs (spin-polarised): from 19 s (18 atoms, 5×5×5 k-mesh, light settings) to 2.5 min (18 atoms, 384 k-points) on 16 vCPUs (Intel Xeon), summing to 7.6 min.", "r²SCAN relaxation, 2 runs (9 atoms, spin-polarised): 26 s (243 k-points, 5 steps) and 63 s (768 k-points, 4 steps) on 16 vCPUs (Intel Xeon).", "r²SCAN single point with band energies (9 atoms, 768 k-points, bands at 219 k-points, spin-polarised): 54 s on 16 vCPUs (Intel Xeon).", "Together these used 3.1 vCPU-hours."]}}